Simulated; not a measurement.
{"formula": "PrMnO3", "space_group": "Pnma", "property": "band gap", "method": {"name": "HSE06, without phonons or spin–orbit coupling", "program": "our DFT code", "known_error": "In our tests on 44 magnetic insulators of 3d metals, HSE06 missed the measured gap, mostly an edge of absorption, by 0.7 eV on average, and was usually too wide."}, "notes": ["The least direct gap is taken within one spin.", "HSE06's band edges were sought on its k-mesh, at points where the ground state's bands lie at or near their edges, and where its own levels pointed to a narrower gap. So a place that symmetry doesn't fix is usually taken from those bands, and is only rough.", "Real 4f levels can lie within the gap, and absorb light below it.", "HSE06 can hold up moments and open a false gap in a compound that is really a metal, as many with one d electron or a mixed valence are.", "Coordinates of k are in the reciprocal axes of the conventional cell.", "The remaining notes are on the crystal's structure and ground state.", "Pr is calculated as trivalent, with its 4f electrons held in the core, so their moment and levels are left out. Its PAW file is pslibrary's, regenerated with an added f projector that was set by agreement with VASP.", "r²SCAN+U can choose the wrong magnetic order, or give one to a crystal that really has none."], "caution": "The crystal's structure or ground state is in some doubt; see the notes after the results.", "values": {"band_gap_eV": 1.31, "gap_type": "indirect", "valence_top_at": "near k = (0, 0, 0.25)", "conduction_bottom_at": "Γ", "least_direct_gap_eV": 1.35, "least_direct_gap_at": "Γ", "sizes_of_the_largest_moments_within_atomic_spheres_μB": {"Mn": 3.35}}, "measured": ["Measured: band gap 1.0 eV (perovskite, 30 K, pump-probe reflectance action spectrum)."], "structure": {"cell": {"a": 5.818, "b": 7.658, "c": 5.483}, "sites": [["Pr", "4c", 0.0642, 0.25, 0.4872], ["Mn", "4a", 0, 0, 0], ["O", "4c", 0.4807, 0.25, 0.5845], ["O", "8d", 0.1887, 0.5432, 0.7189]], "relaxed_in": "r²SCAN+U (U = 1.7 eV on Mn)", "starting_structure": "a measured one from the Crystallography Open Database"}, "ground_state": {"method": "r²SCAN+U", "program": "our DFT code", "energy_above_hull_meV_per_atom": 0, "band_gap_eV": 0.0, "magnetic_order_without_4f_moments": "ferromagnetic", "kind_of_order_is_decided_in_this_method": false}, "notes_on_the_results": {"notes": ["At their nearest, the two edges' k-points lie 0.29 Å⁻¹ apart.", "Both edges belong to the majority spin.", "The structure was relaxed as a metal's, since r²SCAN+U leaves it no gap.", "The remaining notes are on the crystal's structure and ground state.", "The magnetic order is undecided, since the lowest states are too close to rank with confidence.", "The gap depends on the order: in r²SCAN+U and on the same k-points, another state, with opposed spins and no net moment, has a gap of 0.74 eV.", "The crystal comes out as a metal with its U, which suits insulators: a U favours moments, and an order of charges or orbitals that would open a gap can be missed."]}, "run_times": {"this_property": ["Our DFT code, HSE06 single point with band energies, 2 runs (20 atoms, 64 k-points, spin-polarised): 9.2 min (bands at 1 k-point) and 9.4 min (bands at 4 k-points) on 16 vCPUs (AMD EPYC)."]}}